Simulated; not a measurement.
{"formula": "Cs2PuI2Cl4", "space_group": "C2/m", "property": "relaxed structure and formation energy", "method": {"name": "r²SCAN+rVV10", "program": "dft", "known_error": "On compounds of Pa to Cm in our tests, with or without rVV10, it missed over 50 measured formation enthalpies by 0.07 to 0.08 eV per atom and 147 volumes by 2.2% on average."}, "notes": ["A learned potential took the relaxation's first steps, and DFT finished it. No distortion of lower symmetry was looked for, except any that an order of spins or orbitals brings, so the crystal may be unstable against one.", "The values with spin–orbit coupling rest on a further run, with no atom moved and the spins started along c. All the others leave it out. With Pa to Cm we haven't tested the coupling's effect on the formation energy against measurement, and it can differ much between functionals and between programs.", "The hull is built from a list of measured and predicted phases of these elements, in the same method. Most of those were relaxed by a learned potential and then loosely by DFT, which in a few left the potential's cell as it was.", "In our tests the cohesive energies of Th to Cm missed by up to 1 eV per atom.", "The density takes Pu's mass number as 244.", "The formation energy is relative to bcc Cs, distorted δ-Pu (not its usual form, antiferromagnetic in r²SCAN+rVV10, unlike the real metal), solid I₂ and Cl₂ molecules.", "Our list of phases has no other structure of this formula, so none was compared.", "A partly filled 5f shell has several states in r²SCAN, and a calculation can end in one that is up to 0.1 eV per atom above the lowest, with another gap and another ranking of the magnetic orders.", "The moments on plutonium are the spins alone, without the orbital moment, which opposes the spin and is usually as large or larger. The real moments on plutonium, and their order, may be quite different, or they may vanish.", "Plutonium has no stable isotope, so this crystal is radioactive.", "Its gap is called direct or indirect in the zone of the magnetic cell, which is twice as large as the crystal's primitive cell and folds its bands. r²SCAN puts the filled 5f levels of plutonium too high and the empty ones too low, so the real gap may be much wider than r²SCAN's, as it was by 1.5 to 2 eV in our tests of three dioxides.", "r²SCAN+rVV10 can choose the wrong magnetic order, or give one to a crystal that really has none."], "structure": {"cell": {"a": 13.144, "b": 7.888, "c": 7.921, "beta": 125.92}, "sites": [["Cs", "4i", 0.2471, 0, 0.7335], ["Pu", "2a", 0, 0, 0], ["I", "4i", 0.2802, 0, 0.26], ["Cl", "8j", 0.013, 0.2289, 0.247]], "relaxed_in": "r²SCAN+rVV10", "before_relaxation": {"source": "a calculated one, made by putting other elements into a structure from the Materials Project or the Crystallography Open Database and relaxing it with the learned potential PET-OMat", "space_group": "C2/m", "cell": {"a": 14.076, "b": 8.103, "c": 8.173, "beta": 125.44}, "sites": [["Cs", "4i", 0.2529, 0, 0.7217], ["Pu", "2a", 0, 0, 0], ["I", "4i", 0.2615, 0, 0.2157], ["Cl", "8j", 0.0245, 0.2253, 0.2464]]}}, "values": {"formation_energy_eV_per_atom": -2.05, "energy_above_hull_meV_per_atom": 21, "cohesive_energy_eV_per_atom": 3.54, "band_gap_eV": 0.85, "gap_is_direct": false, "least_direct_gap_eV": 0.98, "density_g_per_cm3": 4.52, "volume_Å3_per_atom": 36.94, "magnetic_order": "antiferromagnetic", "kind_of_order_is_decided_in_this_method": true, "net_moment_μB_per_formula_unit": 0.0, "formation_energy_with_spin_orbit_eV_per_atom": -2.061, "band_gap_with_spin_orbit_eV": 0.82, "dimensions_of_bonding": 3, "is_polar": false, "nearest_neighbours_Å": {"Pu–Cl": 2.59, "Pu–I": 2.98, "Cs–Cl": 3.7}, "neighbours": {"Cs": "8 Cl at 3.70 to 4.08 Å and 4 I (1 at 3.93, 2 at 3.96 and 1 at 4.02 Å) [CsCl₈I₄ cuboctahedron]", "Pu": "4 Cl at 2.59 Å and 2 I at 2.98 Å [PuCl₄I₂ octahedron]", "I": "1 Pu at 2.98 Å and 4 Cs (1 at 3.93, 2 at 3.96 and 1 at 4.02 Å)", "Cl": "1 Pu at 2.59 Å and 4 Cs at 3.70 to 4.08 Å"}, "lowest_mixture_of_other_formulas": [{"formula": "Cs2PuCl6", "space_group": "P-3m1", "share_of_atoms": 0.333, "formation_energy_eV_per_atom": -2.354, "structure_is_from": "the Materials Project"}, {"formula": "PuCl3", "space_group": "P6_3/m", "share_of_atoms": 0.296, "formation_energy_eV_per_atom": -2.514, "structure_is_from": "the Materials Project"}, {"formula": "CsI", "space_group": "Pm-3m", "share_of_atoms": 0.222, "formation_energy_eV_per_atom": -1.802, "structure_is_from": "the Materials Project"}, {"formula": "CsI3", "space_group": "Pnma", "share_of_atoms": 0.148, "formation_energy_eV_per_atom": -0.954, "structure_is_from": "the Materials Project"}], "energy_above_that_mixture_meV_per_atom": 21}, "run_times": {"relaxation_and_ground_state": ["The learned potential PET-OMat, first guess at the structure, which DFT may not use (9 atoms): 13 s on 4 vCPUs (AMD EPYC).", "r²SCAN+rVV10 single point, 6 runs (9 atoms, spin-polarised): from 68 s (48 k-points, light settings) to 3.6 min (3×3×3 k-mesh) on 4 vCPUs (Intel Xeon), summing to 12 min.", "r²SCAN+rVV10 single point, 8 runs (spin-polarised): from 22 s to 1.9 min (both of those: 18 atoms, 24 k-points, light settings) on 16 vCPUs, summing to 8.3 min.", "r²SCAN+rVV10 relaxation, 5 runs (spin-polarised): from 37 s (9 atoms, 60 k-points, 2 steps) to 7.9 min (9 atoms, 48 k-points, 15 steps) on 16 vCPUs, summing to 14 min.", "r²SCAN+rVV10 single point with band energies, 4 runs (18 atoms, spin-polarised): from 40 s (24 k-points, bands at 10 k-points) to 1.9 min (64 k-points, bands at 15 k-points) on 16 vCPUs, summing to 4.7 min.", "r²SCAN+rVV10+SOC single point with band energies (18 atoms, 24 k-points, bands at 10 k-points): 4.2 min on 16 vCPUs (AMD EPYC).", "Together these used 9.2 vCPU-hours."]}}